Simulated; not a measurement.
{"formula": "Hf4SnC2Bi", "space_group": "P-6m2", "property": "electric field gradients and quadrupole couplings", "method": {"name": "r²SCAN", "program": "dft", "known_error": "In our tests on 74 crystals, 83 quadrupole couplings of various elements lay typically 10% from the measured ones, and within 25% four times in five, though small ones can be far off."}, "notes": ["The gradients are for atoms at rest. Vzz is the tensor's principal value of largest size. A coupling is the size of eQVzz/h, for the isotope's tabulated quadrupole moment Q (Stone, IAEA, INDC(NDS)-0833, 2021, and for Bi arXiv:2503.19488). A site's number counts its element's sites in the structure's order. The gradients are calculated with harder PAW data than usual, which can change the gradients at elements other than Bi by about a tenth.", "Spin–orbit coupling is left out, which can move the gradients at and beside Hf, Sn and Bi. In our tests it moved some heavy elements' by next to nothing, and Bi's in Bi₂Se₃ by over half."], "caution": "Some of these results are doubtful; see the notes after them.", "values": {"sites": {"Hf1": {"Vzz_1e21_V_per_m2": 10.4, "asymmetry": 0.0, "isotope": "177Hf", "quadrupole_coupling_size_MHz": 845, "highest_NQR_line_MHz": 181}, "Hf2": {"Vzz_1e21_V_per_m2": 7.77, "asymmetry": 0.0, "isotope": "177Hf", "quadrupole_coupling_size_MHz": 633, "highest_NQR_line_MHz": 136}, "Sn": {"Vzz_1e21_V_per_m2": -31.4, "asymmetry": 0.0}, "C": {"Vzz_1e21_V_per_m2": 0.13, "asymmetry": 0.0}, "Bi": {"Vzz_1e21_V_per_m2": -43.6, "asymmetry": 0.0, "Vzz_axis": "along c", "isotope": "209Bi", "quadrupole_coupling_size_MHz": 445, "highest_NQR_line_MHz": 74.2}}}, "structure": {"cell": {"a": 3.385, "c": 14.308}, "sites": [["Hf", "2g", 0, 0, 0.3326], ["Hf", "2h", "1/3", "2/3", 0.1657], ["Sn", "1a", 0, 0, 0], ["C", "2i", "2/3", "1/3", 0.2499], ["Bi", "1d", "1/3", "2/3", 0.5]], "relaxed_in": "r²SCAN", "starting_structure": "a calculated one from the Open Quantum Materials Database"}, "ground_state": {"method": "r²SCAN", "program": "dft", "energy_above_hull_meV_per_atom": 38, "magnetic_order": "none"}, "notes_on_the_results": {"notes": ["By Löwdin's projections, Bi's p orbital along the axis of Vzz holds 1.31 electrons, and the two across it 1.09 each on average. These counts move charge from anions to cations, so they compare only between sites with like neighbours, and to about 0.03 electron. In our tests such counts followed large changes of a gradient, but not always those of about 10%.", "At Hf1, Hf2, Sn and C, a coarser mesh of k-points may change the gradient by up to a quarter, or by 0.04 × 10²¹ V/m² where it is small."]}, "run_times": {"this_property": ["r²SCAN single point with electric field gradients (8 atoms, 3,456 k-points, 800 eV cutoff): 78 s on 16 vCPUs (AMD EPYC).", "r²SCAN single point with electric field gradients (8 atoms, 1,805 k-points, 800 eV cutoff): 2.1 min on 4 vCPUs (AMD EPYC).", "r²SCAN single point (8 atoms, 900 k-points): 45 s on 4 vCPUs (AMD EPYC).", "Together these used 32 vCPU-minutes."]}}